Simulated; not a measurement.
{"formula": "Y2O3", "space_group": "C2/m", "property": "point defect", "of": {"defect": "C on O's site", "site": ["O", "2a", 0, 0, 0]}, "method": {"name": "HSE06 supercell at one k-point, with the atoms held where r²SCAN left them after a search in PBEsol, and corrected for its size", "program": "VASP 6.6.1, with our DFT code for the band gap and the permittivities, and pydefect 0.10.1 for the correction", "known_error": "Only two deep acceptors' levels were checked, which were 0.06 and 0.13 eV deeper than measured."}, "notes": ["The remaining notes are on the crystal's structure and ground state.", "A real form can lie above another if it is made at high pressure or temperature. DFT can also misrank two forms, as r²SCAN puts rutile above anatase, and hcp Co above bcc.", "The gap in r²SCAN is typically 20 to 30% too narrow, by our tests."], "caution": "Some of these results are doubtful; see the notes after them.", "structure": {"cell": {"a": 13.947, "b": 3.489, "c": 8.613, "beta": 100.2}, "sites": [["Y", "4i", 0.1353, 0, 0.4875], ["Y", "4i", 0.1906, 0, 0.137], ["Y", "4i", 0.4671, 0, 0.1866], ["O", "2a", 0, 0, 0], ["O", "4i", 0.0291, 0, 0.6569], ["O", "4i", 0.2934, 0, 0.3767], ["O", "4i", 0.3254, 0, 0.0302], ["O", "4i", 0.3724, 0, 0.7177]], "relaxed_in": "r²SCAN", "starting_structure": "a calculated one from the Materials Project"}, "values": {"host_band_gap_eV": 5.61, "stable_charges": null, "transition_levels": [{"charges": "+4/+3", "above_valence_band_eV": 2.32, "below_conduction_band_eV": 3.28}, {"charges": "+3/0", "above_valence_band_eV": null, "below_conduction_band_eV": null}, {"charges": "0/-1", "above_valence_band_eV": 2.9, "below_conduction_band_eV": 2.71}, {"charges": "-1/-2", "above_valence_band_eV": 3.56, "below_conduction_band_eV": 2.05}]}, "ground_state": {"method": "r²SCAN", "program": "our DFT code", "energy_above_hull_meV_per_atom": 34, "magnetic_order": "none"}, "notes_on_the_results": {"notes": ["Charges from +4 to −2 were calculated, in a supercell of 75 atoms whose images lie 10.2 Å apart. There, at one mean-value k-point, away from Γ, VASP relaxed 23 defect structures with PBEsol, and then, with r²SCAN, the best at each charge that the defect held. A relaxation stops, often at its first step in the second functional, once it is predicted to gain under 4 meV more in the first or 8 meV in the second, and that gain is counted. One that runs out of steps may have up to 50 meV left. The size correction (after Kumagai and Oba) uses a static permittivity of 17 to 26 by axis. Of three sites it is on the one that is lowest at a charge of −2, by 1.07 and 1.23 eV in PBEsol. Its other charges were started only there, and on another site its levels may differ. Of the five sites that O has, only three were calculated.", "VASP then ran HSE06 on eight of the defect's structures and on the perfect cell, with the atoms held. Those are the states that were stable in r²SCAN or might become so, and the hybrid hasn't tested any other charge. The valence-band top is the perfect cell's highest level, moved by r²SCAN's step from its k-point to the true top, and the gap of 5.6 eV is HSE06's by our DFT code.", "The study in r²SCAN has these doubts. The closed shell at a charge of +2 came out unstable beside a stable open one, from whose structure it wasn't started. So a lower form or spin of it may have been missed, and its energy and levels aren't settled. The hybrid ran only on its structures, so a level beside a charge of +2 isn't settled here either.", "As the Fermi level rises through the gap, the defect's charge seems to go from +4 to +3, then 0, then −1, then −2. (+4/+3) lies 2.32 eV above the valence-band top and 3.28 eV below the conduction-band bottom. (+3/0) isn't settled, and came out 2.62 eV above the valence-band top and 2.99 eV below the conduction-band bottom. It takes more than one electron at once (negative U), and there the charge +2 lies 0.50 eV higher and +1 lies 0.39 eV higher. (0/−1) lies 2.90 eV above the valence-band top and 2.71 eV below the conduction-band bottom. (−1/−2) lies 3.56 eV above the valence-band top and 2.05 eV below the conduction-band bottom.", "Counting from the valence-band top, the study from r²SCAN's energies, in the same gap, has (+4/+3) at 2.25 eV; (+3/0) at 2.47 eV; (0/−1) at 2.92 eV; (−1/−2) at 3.64 eV. Not all of that study's levels are settled.", "At a charge of −2, it has 6 Y at 2.42 to 2.55 Å, where O had 6 Y at 2.47 to 2.71 Å. At a charge of −1, with one unpaired electron and 55% of the atoms' spin on one C, it has 6 Y at 2.47 to 2.63 Å, where O had 6 Y at 2.47 to 2.71 Å. At a charge of 0, with two unpaired electrons and 61% of the atoms' spin on one C, it has 6 Y at 2.54 to 2.73 Å and 6 O at 3.05 Å, where O had 6 Y at 2.47 to 2.71 Å and 6 O at 3.05 Å. At a charge of +3, with one unpaired electron and 48% of the atoms' spin on one C, it has 2 O at 1.41 Å and 3 Y at 2.33 to 2.53 Å, where O had 6 Y at 2.47 to 2.71 Å (of which 3 Y are now 3.84 to 4.28 Å away), and lies 1.8 Å off the site. At a charge of +4, it has 2 O at 1.33 Å and 3 Y at 2.48 to 2.54 Å, where O had 6 Y at 2.47 to 2.71 Å (of which 3 Y are now 4.07 to 4.38 Å away), and lies 2.0 Å off the site.", "At a charge of +4, HSE06 leaves a force of 0.8 eV/Å, net of any in the perfect cell, on an atom, so that state might gain up to some tenths of an eV by relaxing.", "No charge more positive than +4 was calculated, though it may reach one, so a level may be missing. Each charge's spin was chosen in PBEsol, at a k-point that splits degenerate levels, so a higher one may be the true one. At a charge of +4 it has moved so far that it is really an interstitial beside a vacancy. Only the nearest neighbours are listed, so longer bonds may be left out.", "HSE06 often makes so wide a gap too narrow, by a few tenths of an eV or, in the widest, by over 2 eV, so levels may lie further from one edge or both than is given, and one just inside the true gap may be missed.", "The remaining notes are on the crystal's structure and ground state.", "The crystal lies 34 meV per atom above another structure of this formula, a measured one (COD 1513300) in space group Ia-3."]}, "run_times": {"this_property": ["Our DFT code, r²SCAN single point (15 atoms, 60 k-points): 8 s on 4 vCPUs (AMD EPYC).", "Our DFT code, HSE06 single point with band energies (15 atoms, 36 k-points, bands at 3 k-points): 51 s on 16 vCPUs (AMD EPYC).", "Our DFT code, r²SCAN single point with band energies (15 atoms, 108 k-points, bands at 4 k-points): 9 s on 4 vCPUs (AMD EPYC).", "Our DFT code, r²SCAN DFPT Γ-point phonons, permittivity and Born charges with their ground state (15 atoms, 60 k-points, further k-points of its own for the field's response): 31 s on 16 vCPUs (Intel Xeon).", "pydefect, finite-size charge corrections, 37 runs: 2 to 5 s each on 4 vCPUs, summing to 1.7 min.", "Its runs, timed or not, include those on the perfect crystal, and the semilocal search for the defect's structures."]}}